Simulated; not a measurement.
{"step": "Mo(CH2CHCH2)Cp(CO)2* → Mo(CH2CHCH2)Cp(CO)* + CO*", "covered_by": "H*, 20 in the cell, or 11.4 a nm²", "abbreviations": {"Cp": "cyclopentadienyl, C5H5"}, "face": "Mo(110)", "about": "Part of a network of reactions for the thermal atomic layer deposition of Mo on itself. The slab was cut from the crystal at rev-vdW-DF2's lattice (a = 3.149 Å), and is 6.7 Å thick, with its lowest 50% of atoms held. In rev-vdW-DF2's tests of this slab with Cl, CO and an adatom, a finer k-mesh than the energies' moved an energy of adsorption by up to 0.03 eV (1.5%), a wider cell (where the site was the same) by 0.02 eV (0.8%), and more held layers by 0.02 eV (0.9%), where the percentages are of those energies' mean size. ", "method": "Plane-wave PAW DFT in our DFT code. rev-vdW-DF2 made the structures and vibrations, from starts that learned potentials proposed, and r²SCAN+rVV10, optB88-vdW and RPBE are single points on those structures. optB88-vdW is close kin to rev-vdW-DF2, so their agreement shows little. RPBE has no dispersion, so it binds large fragments too weakly, to the slab and to each other. A star marks what is adsorbed. Energies are electronic, with no zero-point energy unless they say so. PET-MAD ran with D3 dispersion. The slab is Mo100, with its lowest 50 atoms held, in a cell of 1.75 nm² by 25 Å, with a dipole correction. Its k-mesh is 2×2 shifted for structures and 3×3 for energies, which are extrapolated from a Gaussian smearing of 0.2 eV. Each energy had a search for lower electronic states. rev-vdW-DF2's also tested for a magnet, and the other methods have spin only where it found one. In a bond or a structure the slab's atoms are marked (s) and the layer's (l), and z is from the slab's highest atom under the layer alone. Atoms count as bonded within 1.22 times the sum of their covalent radii plus 0.1 Å, and hollows of different stacking aren't told apart. Wavenumbers are with the slab held still, so by the reduced mass the stretch of a bond to one of its atoms is too low, by up to about half where that atom is much the lighter. The layer is held still too, so the stretch of a heavy atom's bond to one of its light atoms can be several times too low. The layer's copies are spectators, and whatever the equation names is added to them. Every structure has that same count, which stay whole on the slab but are arranged anew, and its energy is taken against the layer alone, as its own search arranged it, which needn't be the lowest way. What is added can squeeze the spectators into the rest of a small cell, which can cost more than on a wide face at this coverage. Only a metal atom that is added, bare or in a complex, may bond to spectators, and not if one of its ligands is their like. Any other bond to one counts as another species, and so as another step. Whether such a layer would form, or last at a process's temperature, isn't tested here. Each reactant and product is at its lowest found, in a cell of its own with the whole layer. But Mo(CH2CHCH2)Cp(CO)2* was sought by landing the free molecule, so a lower form may lie behind a barrier. A path may pass through such a form, and the values still count from the given one.", "the_layer_alone_in_rev-vdW-DF2": {"copies_by_their_bonds": {"H to 3 Mo": 20}}, "search": "The learned potential PET-MAD began 18 scans and 40 guesses with the bonds half made, tried tops in 80 further arrangements of the spectators, and refined the lowest. Another search began from a low pose of Mo(CH2CHCH2)Cp(CO)2* that DFT had relaxed. DFT tried only the lowest few paths, and a lower one may exist. Moves between sites, of the spectators too, are taken to be faster than the step.", "known_errors": ["Against 15 barriers of small molecules on Ru, Rh, Ir and NiAl, derived from measurements (three are those of functionals that match molecular beams, one of them RPBE), the mean absolute error was 0.41 eV (46% of the mean size) in rev-vdW-DF2, 0.50 (55%) in r²SCAN+rVV10, 0.35 (39%) in optB88-vdW and 0.16 (18%) in RPBE. On average rev-vdW-DF2 put the 7 from the gas 0.56 eV (77%) too low, the 5 splittings on the surface 0.29 eV (31%) too low and the 3 recombinations 0.28 eV (22%) too high. In rev-vdW-DF2, 29 differences between them of over 0.2 eV (0.87 on average) were 58% off, and 86% had the right sign. So rev-vdW-DF2 missed our pass mark (0.2 eV and 25%, with differences under 50% off and 85% right in sign). RPBE met it. Trends between faces are barely tested. No measured case had a halogen, a precursor or a large ligand, or was on Mo or a silicide.", "In all 26 whole reactions that were checked against tabulated enthalpies (of metal halides, carbonyls and RuO₄), all four methods put the way from the gaseous precursor to the film too far uphill, by a mean 1.6 to 1.9 eV a molecule (47% to 57% of the mean size). Their spread doesn't show this error, and how it's shared among the steps is unknown.", "That check is of clean faces. Among spectators only two values were checked, water's binding among O on Ru and CO's barrier to burning among O on Rh (with 0.44 of a layer, against the measured 0.5), and the mean absolute error was 0.18 eV (20% of the mean size) in rev-vdW-DF2, 0.33 (37%) in r²SCAN+rVV10, 0.18 (21%) in optB88-vdW and 0.27 (30%) in RPBE. These are too few for a pass.", "A lower arrangement may exist. A fragment that is no step's reactant has seldom had such a start.", "Of 161 random states and tops on covered faces, a search twice as long from another seed found one lower by over 0.1 eV for 29 (18%), by 1.12 eV at most, and only a higher one for 25. It found one for 1 of the 2 that had none.", "In 14 random cases with no spin in the narrower cells, VASP's r²SCAN+rVV10 gave the saddles' heights over their two ends within 0.008 eV of this program's on average (1.0% of their mean size), and 0.04 eV at worst."], "outcome": "The top is a saddle that was converged on DFT's forces, with a negative curvature along its mode. DFT relaxations from its two sides gave the structures before and after it. Those could stop at 0.05 eV/Å, so either may be a shelf and no true minimum.", "top_above_the_reactants_eV": {"covered": {"rev-vdW-DF2": 0.96, "r²SCAN+rVV10": 1.03, "optB88-vdW": 0.92, "RPBE": 0.84, "range": "0.19 eV, 20% of their mean size (0.11 eV without RPBE)"}, "clean": {"rev-vdW-DF2": 0.38, "r²SCAN+rVV10": 0.42, "optB88-vdW": 0.35, "RPBE": 0.4}}, "top_above_the_free_molecule_eV": {"covered": {"rev-vdW-DF2": -2.98, "r²SCAN+rVV10": -3.47, "optB88-vdW": -2.69, "RPBE": -0.04, "range": "3.43 eV, 149% of their mean size (0.78 eV without RPBE)", "signs": "agree"}, "clean": {"rev-vdW-DF2": -4.79, "r²SCAN+rVV10": -5.32, "optB88-vdW": -4.5, "RPBE": -1.93}}, "rise_of_the_top_from_the_clean_face_eV": {"rev-vdW-DF2": 1.81, "r²SCAN+rVV10": 1.86, "optB88-vdW": 1.82, "RPBE": 1.89, "range": "0.08 eV, 4% of their mean size (0.05 eV without RPBE)", "signs": "agree"}, "entrance": "PET-MAD pressed the molecule through the layer onto the slab and lifted it off in several ways, and DFT relaxed only the highest point of the lowest one or two, with the height of its centre held and springs that keep its bonds from stretching far, which can raise it. A point whose layer then moved by over 0.8 Å is passed over, so the easiest way in may be lower. It lay 3.6 Å from the slab, and at -0.34 eV against the free molecule in rev-vdW-DF2. So no clear barrier over the gas was seen, but the potential may hide one further in.", "rates": {"about": "By transition-state theory, at kT/h over the highest in free energy of the top and the two sides, with no tunnelling, diffusion or count of equivalent paths. Where two fragments meet, a constant is per site, and is to be multiplied by both coverages. The adsorbate's atoms vibrate harmonically on a rigid slab, with imaginary modes and those under 50 cm⁻¹ raised to that, which understates the entropy of what is loosely bound. They leave out the layer's own vibrations and the entropy of its arrangements. The products apart have no energy here, so no rise to them is counted.", "°C": [200, 300, 400], "forward": {"rev-vdW-DF2_zero_point_change_to_the_top_eV": -0.03, "rev-vdW-DF2_prefactor_over_the_top_at_300_°C_per_s": "1.4e+13", "log10_rate_constant_per_s": {"rev-vdW-DF2": [3.2, 5.0, 6.2], "r²SCAN+rVV10": [2.4, 4.3, 5.7], "optB88-vdW": [3.7, 5.4, 6.6], "RPBE": [4.4, 6.0, 7.1], "range": [2.0, 1.7, 1.4], "range_without_RPBE": [1.3, 1.1, 0.9]}}, "from_the_gas": {"about": "Of an ideal gas that is trapped at every collision, and then either leaves or takes this step, on 15 sites a nm². It assumes a free way to where the path begins, which may be a ready hole in the layer, so the real chance may be orders of magnitude lower.", "collisions_per_site_and_s_at_10_Pa": [5000.0, 4600.0, 4200.0], "log10_chance_per_collision_if_the_way_in_is_free": {"rev-vdW-DF2": [0.0, 0.0, 0.0], "r²SCAN+rVV10": [0.0, 0.0, 0.0], "optB88-vdW": [0.0, 0.0, 0.0], "RPBE": [-6.5, -6.7, -6.8], "range": [6.5, 6.7, 6.8], "range_without_RPBE": [0.0, 0.0, 0.0]}}}, "in_rev-vdW-DF2": {"apart": {"Mo(CH2CHCH2)Cp(CO)2*": "Mo to 4 Mo; C to 3 Mo (×3); H to 1 Mo; C to 1 Mo; C to 2 Mo; O to 1 Mo; O to 2 Mo"}, "along_the_path": {"before": {"eV_against_the_top_on_the_structures_mesh": -0.94, "parting_Mo1–C20_Å": 2.07, "bonded": "Mo to 4 Mo; C to 3 Mo (×3); H to 1 Mo; C to 1 Mo; C to 2 Mo; O to 1 Mo; O to 2 Mo"}, "top": {"eV_against_the_top_on_the_structures_mesh": 0.0, "parting_Mo1–C20_Å": 3.59, "bonded": "Mo to 3 Mo; C to 3 Mo (×3); H to 1 Mo; C to 1 Mo; C to 2 Mo; O to 2 Mo"}, "after": {"eV_against_the_top_on_the_structures_mesh": -0.38, "parting_Mo1–C20_Å": 4.37, "bonded": "Mo to 3 Mo; C to 3 Mo (×2); H to 1 Mo; C to 1 Mo (×2); C to 2 Mo; O to 2 Mo"}}, "at_the_top": {"bonds_to_the_slab_Å": {"Mo1–Mo(s)": [2.58, 2.93, 2.99], "C2–Mo(s)": [2.3, 2.37, 2.44], "H3–Mo(s)": [2.15], "C5–Mo(s)": [2.14], "C7–Mo(s)": [2.39, 2.44], "C20–Mo(s)": [2.16, 2.18, 2.33], "C22–Mo(s)": [2.08, 2.44, 2.49], "O23–Mo(s)": [2.2, 2.24]}, "own_bonds_Å": {"Mo1–C5": 2.44, "C2–C5": 1.5, "C5–C7": 1.48, "Mo1–C10": 2.37, "Mo1–C12": 2.33, "C10–C12": 1.43, "Mo1–C14": 2.32, "C12–C14": 1.42, "Mo1–C16": 2.38, "C14–C16": 1.43, "Mo1–C18": 2.42, "C10–C18": 1.42, "C16–C18": 1.42, "C20–O21": 1.21, "Mo1–C22": 1.99, "C22–O23": 1.33}, "bader_charge_e": -2.28, "bader_charges_e": {"Mo1": 0.93, "C2": -0.43, "C5": -0.35, "C7": -0.32, "C10": -0.13, "C12": -0.1, "C14": -0.12, "C16": -0.13, "C18": -0.12, "C20": 0.29, "O21": -1.08, "C22": -0.11, "O23": -1.1}, "work_function_eV": {"the_layer_alone": 4.84, "with_it": 4.19}, "wavenumbers_cm-1": "109i 69 76 105 119 141 170 174 215 216 237 251 279 283 298 315 322 339 348 353 368 423 440 448 508 573 580 595 617 630 737 792 813 815 825 848 900 916 926 952 992 997 1002 1036 1046 1049 1094 1112 1141 1162 1187 1240 1291 1346 1353 1384 1412 1414 1566 2578 2806 2865 2871 3063 3121 3142 3152 3161 3176", "to_the_nearest_spectators_Å": ["H8–H(l) 2.06", "H4–H(l) 2.17", "H3–H(l) 2.35"], "structure_Å": "Mo1 0.00 0.00 2.33; C2 -1.76 -3.10 1.74; H3 -2.72 -3.62 2.04; H4 -0.94 -3.73 2.14; C5 -1.73 -1.72 2.32; H6 -1.21 -1.67 3.29; C7 -3.03 -1.03 2.12; H8 -3.89 -1.67 2.39; H9 -3.12 -0.05 2.57; C10 0.94 -0.12 4.50; H11 1.56 -0.96 4.80; C12 1.38 1.07 3.87; H13 2.41 1.31 3.61; C14 0.25 1.91 3.63; H15 0.27 2.91 3.21; C16 -0.90 1.23 4.15; H17 -1.92 1.62 4.14; C18 -0.47 0.00 4.70; H19 -1.11 -0.74 5.18; C20 -1.79 2.98 1.45; O21 -2.01 3.36 2.58; C22 1.81 -0.15 1.51; O23 3.11 0.02 1.76; Mo(s) 1.17 -1.29 -0.10; Mo(s) 0.35 1.31 0.13; Mo(s) -1.59 -1.28 0.23; Mo(s) -3.31 -3.82 -0.01; Mo(s) -0.58 -3.87 -0.08; Mo(s) -4.23 -1.20 0.00; Mo(s) -0.56 3.92 -0.06; Mo(s) -2.36 1.38 0.09; Mo(s) -3.34 3.90 -0.03; Mo(s) 3.01 1.34 -0.01; Mo(s) 3.97 -1.19 0.08; H(l) -4.68 -2.96 0.98; H(l) -0.98 -5.61 1.05; H(l) -3.69 -5.51 1.03"}}, "doubts": ["Some of these results are doubtful; see the notes after them."], "notes_on_the_results": {"doubts": ["In rev-vdW-DF2 1 of 5 starts of Mo(CH2CHCH2)Cp(CO)2* didn't stay as they were. The lowest of those became MoCp(CO)2* + CH2CHCH2*, 0.17 eV above the given state, which may be short-lived.", "On PET-MAD 19 of 112 starts of Mo(CH2CHCH2)Cp(CO)2* on the clean face broke up, so it may split as it lands. Its state is only the lowest that stayed whole."]}, "run_times": ["a search for a fragment's layers with the learned potential PET-MAD (142 atoms): 2,122 s on 16 vCPUs (AMD EPYC).", "anneals by molecular dynamics, and relaxations with a learned potential, and not DFT (120 atoms): 104 s on one shared H100.", "relaxations with a learned potential, and not DFT (120 atoms): 1 s on one shared H100.", "rev-vdW-DF2 relaxation of a slab in our DFT code, 4 runs (120 atoms): 72 to 83 s each on 16 vCPUs (AMD EPYC).", "rev-vdW-DF2 single point on a slab in our DFT code, with a search for lower electronic states, 4 runs (120 to 143 atoms): 46 to 703 s each on 16 vCPUs (AMD EPYC).", "a search for a fragment's poses with the learned potential PET-MAD (123 atoms): 1,533 s on 16 vCPUs (AMD EPYC).", "a search for a step's saddles with the learned potential PET-MAD, 3 runs (123 to 143 atoms): 1,492 to 2,223 s each on 16 vCPUs (AMD EPYC, Intel Xeon).", "a search for a fragment's poses among spectators with the learned potential PET-MAD (143 atoms): 1,095 s on 16 vCPUs (AMD EPYC).", "rev-vdW-DF2 search for a saddle and its ends in our DFT code, with the learned potential PET-MAD choosing the steps, 3 runs (143 atoms): 3,961 to 10,821 s each on 16 vCPUs (AMD EPYC, Intel Xeon).", "r²SCAN+rVV10 single point on a slab in our DFT code, with a search for lower electronic states, 2 runs (120 to 143 atoms): 276 to 506 s each on 16 vCPUs (AMD EPYC).", "optB88-vdW single point on a slab in our DFT code, with a search for lower electronic states, 2 runs (120 to 143 atoms): 72 to 129 s each on 16 vCPUs (AMD EPYC).", "RPBE single point on a slab in our DFT code, with a search for lower electronic states, 2 runs (120 to 143 atoms): 81 to 101 s each on 16 vCPUs (AMD EPYC).", "rev-vdW-DF2 relaxation of a held top in our DFT code, with the learned potential PET-MAD choosing the steps, 2 runs (143 atoms): 162 to 224 s each on 16 vCPUs (AMD EPYC, Intel Xeon).", "rev-vdW-DF2 force constants of an adsorbate by finite differences in our DFT code, 4 runs (143 atoms): 1,350 to 1,884 s each on 16 vCPUs (AMD EPYC, Intel Xeon)."]}